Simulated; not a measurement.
{"formula": "RbBiIF3", "space_group": "C2/m", "property": "refractive index and optical absorption", "method": {"name": "r²SCAN by independent particles, moved to HSE06's gap, without excitons, local fields, phonons or spin–orbit coupling", "program": "dft", "known_error": "In our tests on 54 crystals with direct gaps over 1.2 eV, it missed the refractive index measured below the gap by 3% on average, while Abbe numbers were about a quarter too high, and absorption near the edge was often only half the measured."}, "notes": ["If p, d or f levels of Bi and I form a band edge, spin–orbit coupling mixes them, which can shrink the spread between polarisations.", "The onsets share the error of HSE06's gap. In our tests on 56 compounds of Tl, Pb or Bi, HSE06 without spin–orbit coupling missed the measured gap by 0.5 eV on average, and was usually too wide.", "Coordinates of k are in the reciprocal axes of the conventional cell.", "The remaining notes are on the crystal's structure and ground state.", "Without spin–orbit coupling, the gap in r²SCAN of a compound of Pb, Bi or Po can be far wider than the real one, as it is in PbTe and Bi₂Te₃.", "With spin–orbit coupling a gap in r²SCAN is usually too narrow, so it needn't be nearer the real one than the gap without."], "caution": "Some of these results are doubtful; see the notes after them.", "values": {"refractive_index_at_long_wavelengths": 1.9, "electronic_permittivity": 3.6, "refractive_index_at_589_nm": 1.97, "refractive_index_at_589_nm_by_polarisation": {"at 12° from c": 1.9, "at 12° from a": 1.96, "along b": 2.03}, "birefringence_at_long_wavelengths": 0.097, "birefringence_at_589_nm": 0.128, "abbe_number": 17, "onset_of_direct_absorption_at_1_per_μm_eV": 4.1, "onset_above_band_gap_eV": 0.1, "onset_of_direct_absorption_at_10_per_μm_eV": 4.31, "direct_absorption_at_589_nm_per_μm": 0, "efficiency_of_an_ideal_solar_cell_0.5_μm_thick_by_direct_absorption_percent": 0.0}, "structure": {"cell": {"a": 15.435, "b": 4.255, "c": 9.779, "beta": 114.74}, "sites": [["Rb", "4i", 0.1674, 0, 0.1211], ["Bi", "4i", 0.4792, 0, 0.2819], ["I", "4i", 0.145, 0, 0.5655], ["F", "4i", 0.0295, 0, 0.8066], ["F", "4i", 0.3499, 0, 0.0874], ["F", "4i", 0.4297, 0, 0.8258]], "relaxed_in": "r²SCAN", "starting_structure": "a calculated one from the Alexandria database"}, "ground_state": {"method": "r²SCAN", "program": "dft", "energy_above_hull_meV_per_atom": 25, "magnetic_order": "none"}, "notes_on_the_results": {"notes": ["Every transition is moved up by 0.46 eV, which makes the least direct gap 4.09 eV, as in HSE06. The band gap in HSE06 is 4.00 eV, and without phonons nothing is absorbed between the two.", "The transition across r²SCAN's least direct gap, at a point near k = (1.05, 0, −0.11), is allowed: its Kane energy 2|p|²/m is 1.12 eV, as a mean over polarisations. Another strong transition lies only 0.09 eV higher, and isn't counted.", "Some polarisation reaches 1 per μm at 4.09 eV, and at 4.63 eV all of them do, a spread of 0.54 eV. The first polarisation lies along b and the last nearly perpendicular to the ab plane, 90° apart.", "Up to 11 eV, the mean ε₂, smoothed by 0.1 eV, has 5 peaks, of which the lowest in energy and the most prominent are 3.9 at 4.7 eV, 6.8 at 5.9 eV, 2.6 at 7.1 eV and 4.3 at 8.9 eV.", "Spin–orbit coupling, which is left out, narrows the least direct gap by 0.91 eV, and may move the onsets by as much. A solar cell's efficiency could be far from this one."]}, "run_times": {"this_property": ["HSE06 single point with band energies (12 atoms, 20 k-points, bands at 10 k-points): 18 s on 16 vCPUs (Intel Xeon).", "r²SCAN single point with independent-particle optics (12 atoms, 60 k-points, 116 bands, k·p interpolation between the k-points): 68 s on 4 vCPUs (Intel Xeon).", "r²SCAN single point with independent-particle optics (12 atoms, 60 k-points, 1 k-point for the optics, 28 empty bands): 31 s on 4 vCPUs (Intel Xeon).", "Together these used 11 vCPU-minutes."]}}